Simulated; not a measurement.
{"formula": "Ba4CaZr5O15", "space_group": "P4/m", "property": "spin–orbit splittings at the band edges", "method": {"name": "r²SCAN with spin–orbit coupling", "program": "dft", "known_error": "In our tests on 11 semiconductors with no atom heavier than tellurium, r²SCAN's split-off energies were typically 5% under the measured ones (in Carrier and Wei, arXiv:cond-mat/0403409), while its gaps are usually too narrow, and its spin splittings have had only one test against measurement (Sakano et al., arXiv:1205.3005)."}, "notes": ["The bands, and so the gap, were made self-consistent with spin–orbit coupling, with no atom moved.", "The crystal has an inversion, which with time reversal keeps every level twofold, so no band's spins are split.", "The remaining notes are on the crystal's structure and ground state.", "The gap in r²SCAN is typically 20 to 30% too narrow, by our tests."], "caution": "The crystal's structure or ground state is in some doubt; see the notes after the results.", "structure": {"cell": {"a": 9.359, "c": 4.188}, "sites": [["Ba", "4j", 0.1992, 0.3987, 0], ["Ca", "1a", 0, 0, 0], ["Zr", "1d", 0.5, 0.5, 0.5], ["Zr", "4k", 0.0988, 0.7034, 0.5], ["O", "1c", 0.5, 0.5, 0], ["O", "2f", 0, 0.5, 0.5], ["O", "4j", 0.0969, 0.7086, 0], ["O", "4k", 0.0977, 0.1955, 0.5], ["O", "4k", 0.3007, 0.6035, 0.5]], "relaxed_in": "r²SCAN", "starting_structure": "a calculated one from the Materials Project"}, "values": {"r²SCAN_gap_without_the_coupling_eV": 3.76, "r²SCAN_gap_with_the_coupling_eV": 3.73, "valence_top_at": "A", "conduction_bottom_at": "Γ", "valence_spin_splitting_meV": 0, "valence_spin_splitting_coefficient_α_eV_Å": 0, "conduction_split_off_energy_eV": 0.08, "conduction_spin_splitting_meV": 0, "conduction_spin_splitting_coefficient_α_eV_Å": 0}, "ground_state": {"method": "r²SCAN", "program": "dft", "energy_above_hull_meV_per_atom": 40, "magnetic_order": "none"}, "notes_on_the_results": {"notes": ["Without the coupling, the conduction edge at Γ has three levels within 2.9 meV. With it, the second pair of levels there lies 2.2 meV higher than the first, and the third 81 meV higher. That fits one threefold level which the crystal field has split, with a split-off energy of 80 meV, though the levels' orbitals weren't examined.", "Without the coupling, the valence edge isn't a threefold level that lies clear of the other bands, so it gets no split-off energy.", "The remaining notes are on the crystal's structure and ground state.", "Another structure of this formula, one from the Materials Project in space group I-42m, lies 11 meV per atom below the crystal."]}, "run_times": {"this_property": ["r²SCAN+SOC single point with band energies (25 atoms, 24 k-points, with a search for the band edges over many further k-points): 25 s on 16 vCPUs (AMD EPYC)."]}}